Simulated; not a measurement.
{"formula": "Cs2YPuSe4", "space_group": "P2/m", "property": "band gap", "method": {"name": "HSE06, without phonons or spin–orbit coupling", "program": "dft", "known_error": "We have no test on such magnets, and in our tests on four magnetic dioxides of actinides HSE06 missed the measured gap by 0.3 eV on average."}, "notes": ["The least direct gap is taken within one spin.", "Spin–orbit coupling, which is left out, splits a partly filled f shell, and may change this gap markedly.", "Coordinates of k are in the reciprocal axes of the conventional cell.", "The remaining notes are on the crystal's structure and ground state.", "A partly filled 5f shell has several states in r²SCAN, and a calculation can end in one that is up to 0.1 eV per atom above the lowest, with another gap and another ranking of the magnetic orders.", "r²SCAN puts the filled 5f levels of plutonium too high and the empty ones too low, so the real gap may be much wider than r²SCAN's.", "r²SCAN+rVV10 can choose the wrong magnetic order, or give one to a crystal that really has none."], "caution": "The crystal's structure or ground state is in some doubt; see the notes after the results.", "structure": {"cell": {"a": 7.383, "b": 4.289, "c": 8.656, "beta": 106.56}, "sites": [["Cs", "1a", 0, 0, 0], ["Cs", "1e", 0.5, 0.5, 0], ["Y", "1f", 0, 0.5, 0.5], ["Pu", "1g", 0.5, 0, 0.5], ["Se", "2m", 0.2245, 0, 0.6871], ["Se", "2n", 0.2661, 0.5, 0.312]], "relaxed_in": "r²SCAN+rVV10", "starting_structure": "a calculated one from the Alexandria database"}, "values": {"band_gap_eV": 1.85, "gap_type": "indirect, but nearly direct", "valence_top_at": "Γ", "conduction_bottom_at": "zone-boundary point k = (0.5, 0.5, −0.5)", "least_direct_gap_eV": 1.86, "least_direct_gap_at": "Γ", "band_gap_with_spin_orbit_eV": null}, "ground_state": {"method": "r²SCAN+rVV10", "program": "dft", "energy_above_hull_meV_per_atom": 4, "band_gap_eV": 0.63, "band_gap_with_spin_orbit_eV": 0.64, "magnetic_order": "ferromagnetic", "kind_of_order_is_decided_in_this_method": false}, "notes_on_the_results": {"notes": ["Both edges belong to the majority spin.", "HSE06 with spin–orbit coupling isn't set up here for magnets. The change that the coupling makes in r²SCAN+rVV10 would leave a gap of 1.86 eV, but what it does to this partly filled shell there needn't hold in HSE06.", "The remaining notes are on the crystal's structure and ground state.", "The ground state's moments on plutonium are the spins alone, without the orbital moments that spin–orbit coupling brings. The real moments on plutonium, and their order, may be quite different, or they may vanish.", "The magnetic order is undecided, since the lowest states are too close to rank with confidence.", "The gap depends on the order: in r²SCAN+rVV10 and on the same k-points, another state, with opposed spins and no net moment, has a gap that is 0.39 eV wider."]}, "run_times": {"this_property": ["HSE06 single point with band energies, 2 runs (8 atoms, 45 k-points, bands at 7 k-points, spin-polarised): 3.5 to 7.4 min each on 16 vCPUs.", "PBEsol+U single point, 2 runs (8 atoms, 12 k-points, spin-polarised): 19 to 36 s each on 4 vCPUs (Intel Xeon).", "PBEsol+U search for the lowest filling of the orbitals (8 atoms, 12 k-points, spin-polarised, light settings): 1.9 min on 4 vCPUs (Intel Xeon).", "Together these used 3.1 vCPU-hours."]}}